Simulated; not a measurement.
{"formula": "FeNi2ZnC", "space_group": "P4/mmm", "property": "electric field gradients and quadrupole couplings", "method": {"name": "r²SCAN", "program": "our DFT code", "known_error": "In our tests on 74 crystals, none a known magnet or with a U, 83 quadrupole couplings lay typically 10% from the measured ones, but small ones can be far off, and in four salts with nearly degenerate d orbitals Fe's Mössbauer splittings were mostly 1.6 to 3 times too large."}, "notes": ["The gradients are for atoms at rest. Vzz is the tensor's principal value of largest size. A coupling is the size of eQVzz/h, for the isotope's tabulated quadrupole moment Q (Stone, IAEA, INDC(NDS)-0833, 2021).", "The gradient at Ni is less sure than the known error says. In our repeats of gradients over 0.3 × 10²¹ V/m² that passed our other checks, our DFT code's and VASP's sizes differed by over a quarter at 17 of 48 sites of Ni and 12 of 44 of Ir, against 4% of all others.", "The gradients are those of the magnetic state, whose order, uneven filling of the orbitals or slight distortion can give a site a gradient or an asymmetry that the structure's symmetry forbids. Where it makes a site's atoms differ, the largest is given. An NQR line leaves out the hyperfine field of that order, which would split it.", "The remaining notes are on the crystal's structure and ground state.", "r²SCAN puts the magnetic metals Cr, Fe and Co too low in energy beside many of their compounds, so one that has been made can seem unstable, most of all where that element is among its competing phases.", "r²SCAN can give a metal moments that are too large, or that the real one lacks, and can choose the wrong order."], "caution": "Some of these results are doubtful; see the notes after them.", "values": {"sites": {"Fe": {"Vzz_1e21_V_per_m2": -5.76, "asymmetry": 0.0}, "Ni": {"Vzz_1e21_V_per_m2": -2.97, "asymmetry": 0.26, "isotope": "61Ni", "quadrupole_coupling_size_MHz": 11.6, "highest_NQR_line_MHz": 5.88}, "Zn": {"Vzz_1e21_V_per_m2": 1.58, "asymmetry": 0.0, "Vzz_axis": "along c", "isotope": "67Zn", "quadrupole_coupling_size_MHz": 4.66, "highest_NQR_line_MHz": 1.4}, "C": {"Vzz_1e21_V_per_m2": -0.37, "asymmetry": 0.0}}}, "structure": {"cell": {"a": 3.752, "c": 3.781}, "sites": [["Fe", "1a", 0, 0, 0], ["Ni", "2e", 0, 0.5, 0.5], ["Zn", "1c", 0.5, 0.5, 0], ["C", "1b", 0, 0, 0.5]], "relaxed_in": "r²SCAN", "starting_structure": "a calculated one from the Alexandria database"}, "ground_state": {"method": "r²SCAN", "program": "our DFT code", "energy_above_hull_meV_per_atom": 147, "magnetic_order": "antiferromagnetic"}, "notes_on_the_results": {"notes": ["At Fe, Ni and C, a coarser mesh of k-points may change the gradient by up to a quarter, or by 0.04 × 10²¹ V/m² where it is small."]}, "run_times": {"this_property": ["Our DFT code, r²SCAN single point with electric field gradients, 2 runs (10 atoms, spin-polarised): 15 s (1,764 k-points) and 21 s (3,630 k-points) on 16 vCPUs (AMD EPYC)."]}}